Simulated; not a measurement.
{"formula": "SnSi2As4", "space_group": "P-42m", "property": "Bader charges", "method": {"name": "r²SCAN, with Bader's analysis of the density", "program": "our DFT code", "known_error": "In our tests on over 100 crystals, our DFT code's and VASP's mean charges of an element differed by 0.01 e in the median, and by about 0.3 e at most, in perchlorates, where our DFT code's match a calculation with all the electrons."}, "notes": ["A Bader charge is not an oxidation state: in a salt it's usually smaller, and in an alloy it also counts how the atoms share the space.", "Our own script averages the atoms' charges, and gives any maximum of the density on a bond between two like atoms of a non-metal or metalloid to those atoms.", "The values leave out spin–orbit coupling."], "caution": "The crystal's structure or ground state is in some doubt; see the notes after the results.", "structure": {"cell": {"a": 5.406, "c": 5.717}, "sites": [["Sn", "1a", 0, 0, 0], ["Si", "2f", 0.5, 0, 0.5], ["As", "4n", 0.2889, 0.2889, 0.2479]], "relaxed_in": "r²SCAN", "starting_structure": "a calculated one from the Alexandria database"}, "values": {"mean_charges_e": {"Sn": 0.72, "Si": 0.94, "As": -0.65}, "mean_basin_volumes_Å3": {"Sn": 24.4, "Si": 16.0, "As": 27.7}}, "ground_state": {"method": "r²SCAN", "program": "our DFT code", "energy_above_hull_meV_per_atom": 69, "magnetic_order": "none"}, "notes_on_the_results": {"notes": ["The remaining notes are on the crystal's structure and ground state.", "In r²SCAN, a gap as narrow as this crystal's is often half the real one, or less."]}, "run_times": {"this_property": ["Our DFT code, r²SCAN single point with Bader charges (7 atoms, 250 k-points): 13 s on 4 vCPUs (AMD EPYC)."]}}